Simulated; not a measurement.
{"formula": "Y2RhPt3Si4", "space_group": "P-4m2", "property": "plasma frequency and Fermi velocity", "method": {"name": "r²SCAN", "program": "The DFT code and BoltzTraP2 26.3.1", "known_error": "In our tests on 28 metals, its plasma frequencies missed the measured ones by 13% in the median and were mostly too high, most of all in the magnets Fe and FeSn, at 1.7 and 2.6 times the measured."}, "notes": ["BoltzTraP2 interpolated the bands from 765 irreducible k-points. The sums over the Fermi surface are at 300 K, without spin–orbit coupling. The plasma frequency is Drude's, unscreened. All electrons are taken to have one mean free path λ, which isn't calculated. Correlations that make electrons heavier are left out."], "values": {"plasma_frequency_eV": 4.4, "rms_fermi_velocity_1e5_m_per_s": 5.53, "resistivity_times_mean_free_path_1e-16_ohm_m2": 14.7, "lowest_plasma_frequency_eV": 3.66, "highest_plasma_frequency_eV": 4.73, "resistivity_times_mean_free_path_along_best_axis_1e-16_ohm_m2": 12.6, "resistivity_times_mean_free_path_along_worst_axis_1e-16_ohm_m2": 22.1}, "structure": {"cell": {"a": 4.093, "c": 10.063}, "sites": [["Y", "2g", 0, 0.5, 0.2513], ["Rh", "1a", 0, 0, 0], ["Pt", "1b", 0.5, 0.5, 0], ["Pt", "2g", 0, 0.5, 0.6278], ["Si", "1c", 0.5, 0.5, 0.5], ["Si", "1d", 0, 0, 0.5], ["Si", "2g", 0, 0.5, 0.8661]], "relaxed_in": "r²SCAN", "starting_structure": "a calculated one from the Alexandria database"}, "ground_state": {"method": "r²SCAN", "program": "dft", "energy_above_hull_meV_per_atom": 0, "magnetic_order": "none"}, "notes_on_the_results": {"notes": ["The plasma frequency is 4.73 eV in the ab plane and 3.66 along c, with a root mean square of 4.40. On their own k-mesh, these sums have 0.41 states per eV and atom at the Fermi level.", "The resistivity times λ is 12.6 × 10⁻¹⁶ Ω m² in the ab plane and 22.1 along c, with a harmonic mean of 14.7."]}, "run_times": {"this_property": ["r²SCAN single point with band energies (10 atoms, 256 k-points, bands at 56 k-points): 26 s on 4 vCPUs (AMD EPYC).", "r²SCAN single point with band energies, 6 runs (10 atoms, 256 k-points): from 15 s (bands at 135 k-points) to 38 s (bands at 765 k-points) on 16 vCPUs (AMD EPYC), summing to 2.3 min.", "BoltzTraP2, band interpolation and Boltzmann transport, 4 runs (10 atoms, 6 bands): from 4 s (56 irreducible k-points) to 6 s (765 irreducible k-points) on 4 vCPUs (Intel Xeon), summing to 19 s.", "Together these used 40 vCPU-minutes."]}}